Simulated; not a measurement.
{"formula": "Rb2TiBr2Cl4", "space_group": "I4/mmm", "property": "relaxed structure and formation energy", "method": {"name": "r²SCAN+rVV10", "program": "dft"}, "notes": ["The hull is built from a list of measured and predicted phases of these elements, in the same method. Most of those were relaxed by a learned potential and then loosely by DFT, which in a few left the potential's cell as it was.", "In our tests the cohesive energies of 22 transition metals missed by 0.4 eV per atom on average, and a compound carries its elements' errors in proportion.", "The formation energy is relative to bcc Rb, ω-Ti (lower in r²SCAN+rVV10 than its usual form), solid Br₂ and Cl₂ molecules.", "Our list of phases has no other structure of this formula, so none was compared.", "The gap of a halide in r²SCAN+rVV10 is typically 25 to 35% too narrow, by our tests."], "structure": {"cell": {"a": 7.101, "c": 10.058}, "sites": [["Rb", "4d", 0, 0.5, 0.25], ["Ti", "2a", 0, 0, 0], ["Br", "4e", 0, 0, 0.2507], ["Cl", "8h", 0.2332, 0.2332, 0]], "relaxed_in": "r²SCAN+rVV10", "before_relaxation": {"source": "a calculated one, made by putting other elements into a structure from the Materials Project or the Crystallography Open Database and relaxing it with the learned potential PET-OMat", "space_group": "Fmmm", "cell": {"a": 10.269, "b": 10.563, "c": 10.629}, "sites": [["Rb", "8f", 0.25, 0.25, 0.25], ["Ti", "4a", 0, 0, 0], ["Br", "8h", 0, 0.2418, 0], ["Cl", "8g", 0.2285, 0, 0], ["Cl", "8i", 0, 0, 0.2222]]}}, "values": {"formation_energy_eV_per_atom": -2.028, "energy_above_hull_meV_per_atom": 3, "cohesive_energy_eV_per_atom": 3.67, "band_gap_eV": 1.98, "gap_is_direct": false, "least_direct_gap_eV": 2.02, "density_g_per_cm3": 3.41, "volume_Å3_per_atom": 28.18, "magnetic_order": "none", "dimensions_of_bonding": 3, "is_polar": false, "nearest_neighbours_Å": {"Ti–Cl": 2.34, "Ti–Br": 2.52, "Rb–Br": 3.55}, "neighbours": {"Rb": "4 Br at 3.55 Å and 8 Cl at 3.56 Å [RbBr₄Cl₈ cuboctahedron]", "Ti": "4 Cl at 2.34 Å and 2 Br at 2.52 Å [TiCl₄Br₂ octahedron]", "Br": "1 Ti at 2.52 Å and 4 Rb at 3.55 Å", "Cl": "1 Ti at 2.34 Å and 4 Rb at 3.56 Å"}, "lowest_mixture_of_other_formulas": [{"formula": "Rb2TiCl6", "space_group": "Fm-3m", "share_of_atoms": 0.667, "formation_energy_eV_per_atom": -2.192, "structure_is_from": "the Materials Project"}, {"formula": "Rb2TiBr6", "space_group": "Fm-3m", "share_of_atoms": 0.333, "formation_energy_eV_per_atom": -1.71, "structure_is_by_analogy": true}], "energy_above_that_mixture_meV_per_atom": 3}, "notes_on_the_results": {"notes": ["DFT reaches this structure both by itself and after a learned potential has taken the relaxation's first steps. No distortion of lower symmetry was looked for, except any that an order of spins or orbitals brings, so the crystal may be unstable against one.", "The crystal's relaxation began in space group Fmmm with 9 atoms in the primitive cell, and ended within 0.03 Å of the higher symmetry of space group I4/mmm.", "No moments survive from a start with parallel spins.", "The band gap is indirect, from Γ to the zone-boundary point k = (0.5, 0.5, 0). The least direct gap lies at Γ. Here k is in the reciprocal axes of the conventional cell."], "on_the_method": {"known_error": "On compounds with a large volume per atom in our tests, it missed measured formation enthalpies by 0.06 eV per atom and volumes by 1.7% on average. Its competing phases and elements may have used any of our builds. Put on one zero, their energies agreed within 0.13 meV per atom in nine of ten, but about one magnetic run in fifty ended in another state."}}, "run_times": {"relaxation_and_ground_state": ["The learned potential PET-MAD, first guess at the structure, which DFT may not use (9 atoms): 14 s on 4 vCPUs (AMD EPYC).", "r²SCAN+rVV10 single point, 2 runs (9 atoms, spin-polarised): 17 s (3×3×3 k-mesh) and 20 s (4×4×4 k-mesh) on 4 vCPUs (AMD EPYC).", "r²SCAN+rVV10 relaxation, 2 runs (9 atoms): 4 s (144 k-points, 2 steps) and 6 s (4×4×4 k-mesh, 7 steps) on 16 vCPUs (AMD EPYC).", "r²SCAN+rVV10 relaxation (9 atoms, 3×3×3 k-mesh, 5 steps): 13 s on 4 vCPUs (Intel Xeon).", "r²SCAN+rVV10 single point with band energies, 2 runs (9 atoms, 4×4×4 k-mesh): 7 s (bands at 12 k-points) and 14 s (bands at 46 k-points) on 4 vCPUs (AMD EPYC).", "Together these used 8.3 vCPU-minutes."]}}